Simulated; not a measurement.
{"guest": "H", "face": "Ru(10-11)", "about": "H in place of Ru, from the face inwards. That bears on whether it gathers at the face of a growing film of Ru, or is buried in it. The face was cut from the crystal with a = 2.71, c = 4.28 Å.", "method": "Plane-wave PAW DFT in VASP 6.6.1, with its usual datasets at 450 eV. rev-vdW-DF2 made the structures, from the proposals of the learned potential PET-MAD. RPBE, BEEF-vdW and r²SCAN+rVV10 are single points on those, with all lengths scaled to each one's own lattice. The face is an ideal one, in a small cell with no other defect, and energies are electronic unless they say otherwise. The slab is Ru60, 10.5 Å thick with its lowest 20 atoms held, in a cell of 0.66 nm² by 24.1 Å. Its k-mesh is 3×3 for structures and 4×4 shifted for energies, which are extrapolated from a Gaussian smearing of 0.2 eV, and have a dipole correction. The slab's runs have no spin, and each state was tested for a magnet from one start in rev-vdW-DF2. Against rev-vdW-DF2's, lengths are +0.9% in RPBE, +0.8% in BEEF-vdW, -0.3% in r²SCAN+rVV10. The guest is counted from ½ H2, in the gas, and the atom that it replaces from solid Ru.", "search": "One Ru atom was replaced in each of 4 of its planes. At each site, PET-MAD relaxed 32 starts up to 1.5 Å off the site, and DFT the lowest one or two that stayed within 2.4 Å of it and left the other atoms on theirs. Any structure in which whole planes of the film had slid was set aside, even if lower, since these values are for the unfaulted film. The guest may be lower between the atoms, on top of the face, or where a neighbour has filled the site, none of which is sought here, and nor is any barrier.", "known_errors": ["Our check against measurements, mostly quoted ones, had only lone atoms in pure metals, with no halogen and only two on a lattice site. It added the interstitials' zero-point energies. For the deepest H's energy against the enthalpy of solution in the bulk, in 14 cases (H), rev-vdW-DF2 was off by a mean 0.11 eV (24% of their mean size), and by 21% in the changes between them, which met our mark. The first figure is 42% in RPBE, 52% in BEEF-vdW and 23% in r²SCAN+rVV10. For the face's state against the deepest, beside the enthalpy of segregation, in 15 cases (C, S, Si and H), rev-vdW-DF2 was off by a mean 0.29 eV (23% of their mean size), and by 56% in the changes between them, which missed our mark. The first figure is 25% in RPBE, 25% in BEEF-vdW and 30% in r²SCAN+rVV10. Those on a lattice site were off by 0.70 eV (50%) and 0.75 eV (79%), against measurements that we had marked beforehand as weak.", "In random samples, the differences between a case's states and tops moved by a mean 0.01 eV (1% of their mean size) and at most 0.10 eV, in 174 cases, with two more k-points each way in rev-vdW-DF2. Lone atoms' formation energies then moved by a mean 0.01 eV (1% of their mean size) and at most 0.14 eV, in 171 cases. The Bader charges' grid wasn't tested.", "Our DFT code, a second code with its own datasets, differed on the energies between states and tops by a mean 0.02 eV (1% of their mean size) and at most 0.14 eV, in 122 cases, and in r²SCAN+rVV10 by a mean 0.02 eV (1% of their mean size) and at most 0.15 eV, in 122 cases. It didn't repeat the formation energies.", "On lattice sites, a larger slab moved those differences in rev-vdW-DF2 by a mean 0.11 eV (13% of their mean size) and at most 0.53 eV, in 18 cases, and the formation energies by a mean 0.09 eV (5% of their mean size) and at most 0.59 eV, in 20 cases.", "Between the atoms, a larger slab moved those differences in rev-vdW-DF2 by a mean 0.08 eV (4% of their mean size) and at most 0.37 eV, in 9 cases, and the formation energies by a mean 0.05 eV (4% of their mean size) and at most 0.20 eV, in 9 cases.", "With three times the starts, on the same potential, 1 of 119 states and 1 of 15 tops were new or over 0.05 eV lower."], "sites": [{"site_under_the_outermost_atoms_Å": 0.0, "the_guest_lies": "at the side of the vacancy, whose own cost these energies include", "formation_energy_eV": {"rev-vdW-DF2": 0.5, "RPBE": 0.52, "BEEF-vdW": 0.58, "r²SCAN+rVV10": 0.42, "range": "0.16 eV, 32% of their mean size", "signs": "agree"}, "energy_over_that_at_4.4_Å_eV": {"rev-vdW-DF2": -2.1, "RPBE": -1.97, "BEEF-vdW": -2.09, "r²SCAN+rVV10": -2.17, "range": "0.20 eV, 10% of their mean size", "signs": "agree"}, "in_rev-vdW-DF2": {"move_off_the_site_Å": 2.24, "height_over_the_clean_face's_outermost_atoms_Å": 1.03, "nearest_neighbours_Å": {"Ru": [1.78, 1.84]}, "bader_charge_e": -0.24, "largest_move_of_a_film_atom_Å": 0.06, "it_and_its_neighbours_Å": "H 0.00 0.00 1.03; Ru -0.38 -1.10 -0.32; Ru -0.21 1.52 0.02"}}, {"site_under_the_outermost_atoms_Å": 0.3, "the_guest_lies": "at the side of the vacancy, whose own cost these energies include", "formation_energy_eV": {"rev-vdW-DF2": 0.84, "RPBE": 0.85, "BEEF-vdW": 0.9, "r²SCAN+rVV10": 0.77, "range": "0.13 eV, 15% of their mean size", "signs": "agree"}, "energy_over_that_at_4.4_Å_eV": {"rev-vdW-DF2": -1.76, "RPBE": -1.64, "BEEF-vdW": -1.76, "r²SCAN+rVV10": -1.82, "range": "0.18 eV, 10% of their mean size", "signs": "agree"}, "in_rev-vdW-DF2": {"move_off_the_site_Å": 2.28, "height_over_the_clean_face's_outermost_atoms_Å": 0.59, "nearest_neighbours_Å": {"Ru": [1.8, 2.04, 2.09]}, "bader_charge_e": -0.24, "largest_move_of_a_film_atom_Å": 0.11, "it_and_its_neighbours_Å": "H 0.00 0.00 0.59; Ru -1.68 -0.27 0.00; Ru 0.55 -1.87 -0.01; Ru -0.08 1.89 -0.29"}}, {"site_under_the_outermost_atoms_Å": 2.3, "the_guest_lies": "at the side of the vacancy, whose own cost these energies include", "formation_energy_eV": {"rev-vdW-DF2": 2.61, "RPBE": 2.54, "BEEF-vdW": 2.69, "r²SCAN+rVV10": 2.62, "range": "0.15 eV, 6% of their mean size", "signs": "agree"}, "energy_over_that_at_4.4_Å_eV": {"rev-vdW-DF2": 0.01, "RPBE": 0.04, "BEEF-vdW": 0.02, "r²SCAN+rVV10": 0.03, "range": "0.03 eV, of values near zero", "signs": "too near zero to tell"}, "in_rev-vdW-DF2": {"move_off_the_site_Å": 1.16, "height_over_the_clean_face's_outermost_atoms_Å": -2.91, "nearest_neighbours_Å": {"Ru": [1.83, 1.83, 1.91]}, "bader_charge_e": -0.13, "largest_move_of_a_film_atom_Å": 0.1, "it_and_its_neighbours_Å": "H 0.00 0.00 -2.91; Ru 0.81 -1.20 -4.04; Ru -1.40 0.39 -4.04; Ru -0.97 -1.34 -1.96"}}, {"site_under_the_outermost_atoms_Å": 4.4, "the_guest_lies": "at the side of the vacancy, whose own cost these energies include", "formation_energy_eV": {"rev-vdW-DF2": 2.6, "RPBE": 2.49, "BEEF-vdW": 2.67, "r²SCAN+rVV10": 2.59, "range": "0.18 eV, 7% of their mean size", "signs": "agree"}, "in_rev-vdW-DF2": {"move_off_the_site_Å": 1.13, "height_over_the_clean_face's_outermost_atoms_Å": -3.82, "nearest_neighbours_Å": {"Ru": [1.85, 1.87, 1.87]}, "bader_charge_e": -0.13, "largest_move_of_a_film_atom_Å": 0.05, "it_and_its_neighbours_Å": "H 0.00 0.00 -3.82; Ru 0.07 0.10 -1.97; Ru -0.37 1.82 -4.05; Ru 1.84 0.23 -4.05"}}], "doubts": ["Some of these results are doubtful; see the notes after them."], "notes_on_the_results": {"doubts": ["The state at 0.3 Å isn't the lowest that was found. A structure with the guest over 2.4 Å from the site lies 0.09 eV lower, in rev-vdW-DF2 on the structures' mesh, and such structures weren't sought for themselves."]}, "run_times": ["rev-vdW-DF2 single points on a crystal at several volumes in VASP (2 atoms): 370 s on 16 vCPUs (AMD EPYC).", "RPBE single points on a crystal at several volumes in VASP (2 atoms): 45 s on 16 vCPUs (AMD EPYC).", "BEEF-vdW single points on a crystal at several volumes in VASP (2 atoms): 384 s on 16 vCPUs (AMD EPYC).", "r²SCAN+rVV10 single points on a crystal at several volumes in VASP (2 atoms): 132 s on 16 vCPUs (AMD EPYC).", "a search with the learned potential PET-MAD, 5 runs (60 atoms): 32 to 57 s each on 16 vCPUs (AMD EPYC, Intel Xeon).", "rev-vdW-DF2 relaxation of a slab in VASP, with the learned potential PET-MAD choosing the steps, 12 runs (60 atoms): 1,135 to 2,505 s each on 16 vCPUs (AMD EPYC, Intel Xeon).", "rev-vdW-DF2 single point on a slab in VASP, with Bader's charges by critic2, 7 runs (60 atoms): 905 to 1,500 s each on 16 vCPUs (AMD EPYC, Intel Xeon).", "RPBE, BEEF-vdW and r²SCAN+rVV10 single points on a slab in VASP, 5 runs (60 atoms): 2,305 to 5,259 s each on 16 vCPUs (AMD EPYC, Intel Xeon).", "rev-vdW-DF2 test for spin in VASP, 5 runs (60 atoms): 2,128 to 7,548 s each on 16 vCPUs (AMD EPYC, Intel Xeon).", "rev-vdW-DF2 relaxation of a molecule, and its single points in four functionals, in VASP (2 atoms): 132 s on 16 vCPUs (AMD EPYC)."]}